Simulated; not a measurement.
{"step": "Al(CH3CH(CH2)CH3)Cl2* → Al(CH3CH(CH2)CH3)Cl* + Cl*", "abbreviations": {"CH3CH(CH2)CH3": "isobutyl, C4H9"}, "face": "D0₂₃-ZrAl₃(110)", "about": "Part of a network of reactions for the thermal atomic layer deposition of ZrAl3 on itself. The slab was cut from the crystal at rev-vdW-DF2's lattice (a = 4.007, c = 17.296 Å), and is 8.6 Å thick, with its lowest 57% of atoms held and Al outermost. In rev-vdW-DF2 it had the lowest surface energy of 26 endings of 5 low-index faces that aren't polar, each in its smallest cell, at chemical potentials midway between those of the film's equilibria with its two neighbouring solids. In rev-vdW-DF2's tests of this slab with Cl, CO and an adatom, a finer k-mesh than the energies' moved an energy of adsorption by up to 0.03 eV (1.9%), a wider cell (where the site was the same) by 0.01 eV (0.7%), and more held layers by 0.05 eV (3.6%), where the percentages are of those energies' mean size. The film is taken to be this form of the crystal, though it may grow in another, or be amorphous.", "method": "Plane-wave PAW DFT in our DFT code. rev-vdW-DF2 made the structures and vibrations, from starts that learned potentials proposed, and r²SCAN+rVV10, optB88-vdW and RPBE are single points on those structures. optB88-vdW is close kin to rev-vdW-DF2, so their agreement shows little, and RPBE has no dispersion, so it binds large fragments too weakly. A star marks what is adsorbed. Each fragment is alone in its cell on a clean face, where a film that grows is crowded and rough. Energies are electronic, with no zero-point energy unless they say so. The slab is Al66Zr18, with its lowest 48 atoms held, in a cell of 1.47 nm² by 27.5 Å, with a dipole correction. Its k-mesh is 2×2 shifted for structures and 3×3 shifted for energies, which are extrapolated from a Gaussian smearing of 0.2 eV. Each energy had a search for lower electronic states. rev-vdW-DF2's also tested for a magnet, and the other methods have spin only where it found one. Wavenumbers are with the slab held still, so by the reduced mass the stretch of a bond to one of its atoms is too low, by up to about half where that atom is much the lighter. Reactants and products are each at their lowest found, and apart, from runs that aren't among those timed here. Free molecules and solids were relaxed in rev-vdW-DF2 too, in cells and meshes of their own, and each method has one cutoff for them and the slab. Atoms count as bonded within 1.22 times the sum of their covalent radii plus 0.1 Å, and hollows of different stacking aren't told apart.", "search": "The learned potential PET-MAD began 18 scans and 40 guesses with the bonds half made, and refined the lowest, which it also tried at 24 other places. Another learned potential climbed from 32 copies of the lowest tops. DFT tried 4 of the lowest paths, and a lower one may exist. Moves between sites and conformers are taken to be faster than the step. One calculator jumped between all these structures, which is the likely cause of any warning on its trajectory's energy.", "known_errors": ["Against 15 barriers of small molecules on Ru, Rh, Ir and NiAl, derived from measurements (three are those of functionals that match molecular beams, one of them RPBE), the mean absolute error was 0.41 eV (46% of the mean size) in rev-vdW-DF2, 0.50 (55%) in r²SCAN+rVV10, 0.35 (39%) in optB88-vdW and 0.16 (18%) in RPBE. On average rev-vdW-DF2 put the 7 from the gas 0.56 eV (77%) too low, the 5 splittings on the surface 0.29 eV (31%) too low and the 3 recombinations 0.28 eV (22%) too high. In rev-vdW-DF2, 29 differences between them of over 0.2 eV (0.87 on average) were 58% off, and 86% had the right sign. So rev-vdW-DF2 missed our pass mark (0.2 eV and 25%, with differences under 50% off and 85% right in sign). RPBE met it. Trends between faces are barely tested. No measured case had a halogen, a precursor or a large ligand, or was on Mo or a silicide.", "In all 26 whole reactions that were checked against tabulated enthalpies (of metal halides, carbonyls and RuO₄), all four methods put the way from the gaseous precursor to the film too far uphill, by a mean 1.6 to 1.9 eV a molecule (47% to 57% of the mean size). Their spread doesn't show this error, and how it's shared among the steps is unknown.", "A random 162 steps were searched again on PET-MAD alone, about three times as hard and from another seed. In rev-vdW-DF2 its top was over 0.1 eV lower (about 14% of a typical barrier) in 24, and that much higher in 11. Only 10 of the lower ones were converged saddles that lead to the products, and those were at most 0.5 eV lower.", "As a test of the program alone, VASP made r²SCAN+rVV10 single points on the same structures for 1099 steps of smaller fragments without spin. Its barriers differed from our DFT code's by a mean 0.004 eV (0.6% of their mean size), and by at most 0.03."], "outcome": "The top is a saddle that was converged on DFT's forces, with a negative curvature along its mode. DFT relaxations from its two sides gave the structures before and after it. Those could stop at 0.05 eV/Å, so either may be a shelf and no true minimum.", "top_above_the_reactants_eV": {"rev-vdW-DF2": 0.12, "r²SCAN+rVV10": 0.15, "optB88-vdW": 0.13, "RPBE": 0.07, "range": "0.08 eV, 68% of their mean size (0.03 eV without RPBE)"}, "top_above_the_free_molecule_eV": {"rev-vdW-DF2": -1.98, "r²SCAN+rVV10": -2.03, "optB88-vdW": -1.99, "RPBE": -0.87, "range": "1.16 eV, 68% of their mean size (0.05 eV without RPBE)", "signs": "agree"}, "reaction_energy_eV": {"rev-vdW-DF2": -0.01, "r²SCAN+rVV10": 0.01, "optB88-vdW": 0.03, "RPBE": -0.15, "range": "0.18 eV, of values near zero (0.04 eV without RPBE)", "signs": "too near zero to tell"}, "rates": {"about": "By transition-state theory, at kT/h over the highest in free energy of the top and the two sides, with no tunnelling, diffusion or count of equivalent paths. Where two fragments meet, a constant is per site, and is to be multiplied by both coverages. The adsorbate's atoms vibrate harmonically on a rigid slab, with imaginary modes and those under 50 cm⁻¹ raised to that, which understates the entropy of what is loosely bound.", "°C": [200, 300, 400], "forward": {"rev-vdW-DF2_zero_point_change_to_the_top_eV": -0.01, "rev-vdW-DF2_prefactor_over_the_top_at_300_°C_per_s": "5.7e+12", "log10_rate_constant_per_s": {"rev-vdW-DF2": [11.6, 11.8, 12.0], "r²SCAN+rVV10": [11.2, 11.5, 11.7], "optB88-vdW": [11.5, 11.7, 11.9], "RPBE": [12.1, 12.2, 12.3], "range": [0.9, 0.7, 0.6], "range_without_RPBE": [0.4, 0.3, 0.3]}}, "backward": {"rev-vdW-DF2_zero_point_change_to_the_top_eV": 0.0, "rev-vdW-DF2_prefactor_over_the_top_at_300_°C_per_s": "2.0e+12", "log10_rate_constant_per_s": {"rev-vdW-DF2": [10.9, 11.2, 11.3], "r²SCAN+rVV10": [10.7, 11.0, 11.2], "optB88-vdW": [11.2, 11.4, 11.5], "RPBE": [9.9, 10.3, 10.6], "range": [1.3, 1.1, 0.9], "range_without_RPBE": [0.5, 0.4, 0.3]}}, "from_the_gas": {"about": "Of an ideal gas that is trapped at every collision, and then either leaves or takes this step, on 15 sites a nm².", "collisions_per_site_and_s_at_10_Pa": [6500.0, 5900.0, 5400.0], "log10_chance_per_collision": {"rev-vdW-DF2": [0.0, 0.0, 0.0], "r²SCAN+rVV10": [0.0, 0.0, 0.0], "optB88-vdW": [0.0, 0.0, 0.0], "RPBE": [0.0, 0.0, 0.0], "range": [0.0, 0.0, 0.0], "range_without_RPBE": [0.0, 0.0, 0.0]}}}, "in_rev-vdW-DF2": {"apart": {"Al(CH3CH(CH2)CH3)Cl2*": "Al to 3 Al and 1 Zr; Cl to 1 Al (×2)", "Al(CH3CH(CH2)CH3)Cl*": "Al to 4 Al and 1 Zr; Cl to 1 Al", "Cl*": "Cl to 2 Al"}, "along_the_path": {"before": {"eV_against_the_top_on_the_structures_mesh": -0.11, "parting_Al1–Cl16_Å": 2.44, "bonded": "Al to 3 Al and 1 Zr; Cl to 1 Al (×2)"}, "top": {"eV_against_the_top_on_the_structures_mesh": 0.0, "parting_Al1–Cl16_Å": 3.15, "bonded": "Al to 4 Al and 1 Zr; Cl to 1 Al (×2)"}, "after": {"eV_against_the_top_on_the_structures_mesh": -0.12, "parting_Al1–Cl16_Å": 3.8, "bonded": "Al to 4 Al and 1 Zr; Cl to 1 Al; Cl to 2 Al"}}, "at_the_top": {"bonds_to_the_slab_Å": {"Al1–Zr(s)": [2.82], "Al1–Al(s)": [2.96, 2.97, 3.01, 3.08], "Cl15–Al(s)": [2.38], "Cl16–Al(s)": [2.25]}, "own_bonds_Å": {"Al1–C2": 1.99, "C2–C5": 1.54, "C5–C7": 1.53, "C5–C11": 1.53, "Al1–Cl15": 2.35}, "bader_charge_e": -1.31, "bader_charges_e": {"Al1": 1.14, "C2": -0.67, "C5": 0.08, "C7": 0.02, "C11": 0.02, "Cl15": -0.88, "Cl16": -0.83}, "work_function_eV": {"clean": 4.21, "with_it": 4.43}, "d_band_centre_of_the_bonded_atoms_when_clean_eV": 1.24, "largest_move_of_a_slab_atom_Å": 0.15, "wavenumbers_cm-1": "67i 27 45 56 63 78 85 92 147 164 185 202 239 258 270 303 339 372 417 618 646 797 891 925 935 985 1040 1137 1152 1173 1300 1303 1346 1363 1382 1419 1435 1445 1447 2824 2881 2903 2923 2936 2963 2987 2989 2992", "structure_Å": "Al1 0.00 0.00 1.35; C2 0.39 1.15 2.92; H3 0.16 0.59 3.85; H4 -0.33 1.99 2.90; C5 1.82 1.70 2.96; H6 2.09 2.07 1.95; C7 1.95 2.89 3.92; H8 1.27 3.70 3.63; H9 2.98 3.29 3.93; H10 1.69 2.58 4.95; C11 2.83 0.60 3.33; H12 2.77 -0.26 2.64; H13 3.86 0.97 3.30; H14 2.63 0.22 4.34; Cl15 0.19 -2.20 2.17; Cl16 -3.04 -0.10 2.15; Zr(s) -0.15 0.15 -1.46; Al(s) -0.67 2.68 -0.03; Al(s) -2.59 0.66 0.08; Al(s) 2.47 -0.39 -0.34; Al(s) 0.40 -2.52 -0.18"}}, "notes": ["No barrier was sought between the gas and its adsorbed state."], "run_times": ["a search for a fragment's poses with the learned potential PET-MAD (100 atoms): 778 s on 16 vCPUs (AMD EPYC).", "a search for a step's saddles with the learned potential PET-MAD (100 atoms): 861 s on 16 vCPUs (AMD EPYC).", "rev-vdW-DF2 search for a saddle and its ends in our DFT code, with the learned potential PET-MAD choosing the steps, 2 runs (100 atoms): 258 to 575 s each on 16 vCPUs (AMD EPYC).", "rev-vdW-DF2 relaxation of a slab in our DFT code (84 atoms): 34 s on 16 vCPUs (Intel Xeon).", "rev-vdW-DF2 single point on a slab in our DFT code, with a search for lower electronic states, 3 runs (84 to 100 atoms): 20 to 786 s each on 16 vCPUs (AMD EPYC, Intel Xeon).", "r²SCAN+rVV10 single point on a slab in our DFT code, with a search for lower electronic states, 2 runs (84 to 100 atoms): 112 to 136 s each on 16 vCPUs (AMD EPYC).", "optB88-vdW single point on a slab in our DFT code, with a search for lower electronic states, 2 runs (84 to 100 atoms): 71 to 127 s each on 16 vCPUs (AMD EPYC, Intel Xeon).", "RPBE single point on a slab in our DFT code, with a search for lower electronic states, 2 runs (84 to 100 atoms): 30 to 39 s each on 16 vCPUs (AMD EPYC).", "searches for saddles and their ends with a learned potential, and not DFT (100 atoms): 25 s on one shared H100.", "rev-vdW-DF2 force constants of an adsorbate by finite differences in our DFT code, 3 runs (100 atoms): 448 to 937 s each on 16 vCPUs (AMD EPYC, Intel Xeon)."]}